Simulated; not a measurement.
{"film": "amorphous In–Ga oxide (In:Ga = 1:2)", "defect": "one H in an oxygen vacancy", "method": "Plane-wave PAW DFT in VASP 6.6.1, with the potentials In_d, Ga_d_GW, Zn, O and H, at 450 eV, in a periodic amorphous cell of about 72 metal atoms, made self-consistent at the one k-point (¼, ¼, ¼). Each run begins with a rough one in PBEsol, which in a charged cell gives a BRMIX warning, as it starts from neutral atoms. Every run is a single point at a structure that r²SCAN relaxed in our DFT code, in a cell that a learned potential had quenched. A defect's structure is a minimum from a search about one site. It needn't be the lowest there, nor its charge the stable one. The cell has one defect for about 100 O, and a uniform background cancels any charge. Its O are matched to the perfect film's by the least movement, which also names any vacant site, and a distance from the defect is from the nearest of that site and its H. r²SCAN and LAK are meta-GGAs, and HSE06 is a screened hybrid. A shift is a core electron's binding energy, as XPS sees it, less its element's mean in the perfect cell. An initial-state shift has no hole, and is that of the depth of r²SCAN's 1s level, for the metals too. A shift with the hole comes from the cost in total energy of taking an electron from one atom's O 1s, In 3d, Ga 2p or Zn 2p shell and out of the cell, while the valence electrons relax, without spin, and the atoms and the other core electrons are held. That cost less the 1s level's depth is set against its mean over eight O, or two atoms of that metal, drawn at random from the perfect cell, and the difference is added to the initial-state shift. A defect's cell is aligned with the perfect one on the levels of the half of the atoms that lie furthest from the defect. The atoms described are any hydroxyl's O, the nearest metal to any H on metal and, where electrons are trapped, the nearby metal or pair of metals whose spheres gain most s electrons in r²SCAN. Beside an H, those must also match the metals that hold the electrons in our DFT code. If that leaves no O or no metal, the most changed one is added, which is that within 4 Å whose 1s level the defect moves most, up or down. In, Ga and Zn count as bonded to O within 2.65, 2.35 and 2.5 Å, and to H within 2.45, 2.2 and 2.25, and H to O within 1.3.", "film's_making": "The film is modelled by 8 cubic, periodic and stoichiometric cells of 180 atoms, with no surface and no hydrogen of their own. A learned potential cooled each from a melt, at 10 K/ps from 1,900 to 700 K, at no pressure. r²SCAN relaxed the cells to zero pressure, though a cube keeps a shear stress of about 1 GPa, and aged them: it put a vacancy (neutral, and +2) or a proton at each O, or a hydride beside each metal atom, relaxed, undid that and relaxed again, and kept any form that was over 0.04 eV lower with no O–O or metal–metal bond. A wider search can still find lower ones. A sputtered or ALD film isn't made so, and its structure may differ.", "known_errors": "An initial-state shift can have the wrong sign beside a defect: in our first 450 or so defects, r²SCAN's hole added 0.4 to 1.0 eV at a hydroxyl, and took 0.3 to 1.0 eV from a metal with trapped electrons, 0.2 ± 0.1 from a hydride's metal and 0.1 ± 0.2 from an O beside a vacancy. Beside a charged defect that was alone, with no free carriers, the shifts would be roughly 0.2 eV higher for each positive charge and lower for each negative one, which can be 100% of them, and that isn't added. The few drawn atoms leave the zero of the shifts with a hole unsure by about 0.04 eV, or 8% of a shift of 0.5 eV. In five defects' cells, a cutoff of 600 eV or four k-points moved r²SCAN's shifts by at most 0.01 eV, or 2% of their mean size. Between gases, such shifts were within about 5% of those of PySCF with all electrons, though each metal had only two or three gases. No larger cell was tried, and no second code has repeated a film.", "lab_check": "Against hydroxyls' measured O 1s shifts in eight crystalline hydroxides and oxyhydroxides, r²SCAN's were 14% (0.16 eV) off on average, mostly too small, which passes our bar of 25%. LAK's and HSE06's were 12% off. In amorphous InGaZnO₄, ZnGa₂O₄ and ZnAl₂O₄, seven separations of O 1s from a metal's line, less the same in that metal's own oxide, were 92% (0.23 eV) off in r²SCAN, which misses that bar, though the sources themselves scatter by 0.1 to 0.3 eV. The shifts of metal–metal bonds in GaSe and InSe had the right sign and were 33% too small, but are too few for a test. No shift at a vacancy or a hydride was checked.", "series": "XPS shifts: single H atoms in oxygen vacancies in amorphous In–Ga oxide (In:Ga = 1:2)", "cell": {"name": "cell 5, site 73", "atoms_with_no_defect": "In24 Ga48 O108", "side_Å": 13.04, "film's_density_g/cm³": 5.82}, "charge": "+1", "hydrogen_is": "H on metal", "metals_about_the_vacant_site_in_the_perfect_film": "InGa2", "atoms_within_4_Å_of_the_defect_or_described_below,_by_their_numbers_in_this_cell,_xyz_in_Å": "the vacant site: 2.60 -2.17 2.57; H 179: 0.00 0.00 0.00; Ga 40: 0.34 -1.50 -0.12; O 177: 2.42 -3.29 3.82; Ga 48: 2.08 -1.51 4.23; In 4: 1.77 -3.85 1.75; Ga 29: 0.96 1.75 -0.68; O 96: 0.67 -1.93 1.69; O 155: 3.25 -2.89 0.61; Ga 66: 4.70 -2.46 1.66; Ga 31: -2.02 1.05 0.49; O 103: -2.04 0.10 -1.21; O 102: 4.42 -0.70 2.06; O 129: 2.32 0.44 -0.54; O 154: -0.70 2.34 0.00; O 95: -1.15 0.75 2.22; O 166: 2.17 0.22 3.57; O 144: 5.19 -2.91 3.43; O 113: -1.32 -2.54 -0.35; In 6: 2.84 0.55 1.51; O 123: -0.01 1.76 -2.41; O 98: 1.26 -2.31 -1.41; In 1: -1.26 -1.42 2.37; O 99: 3.66 -1.29 5.29; O 116: -2.88 -0.70 1.01; Ga 38: -1.25 0.45 -2.84; O 139: 0.31 -2.02 4.77; O 146: 1.67 2.29 1.45; O 97: 3.62 -5.23 1.87; Ga 50: -2.90 -1.53 -0.78; O 157: 0.29 -4.81 2.86; Ga 69: 2.71 -4.40 5.32; Ga 33: 5.44 -1.36 4.59; In 2: -0.05 2.43 2.67; Ga 55: -0.06 -3.92 4.46; O 173: -0.49 -1.07 -3.58; Ga 25: -1.09 3.22 -1.80; O 74: 1.85 3.37 -1.09", "atoms": [{"line": "O 1s of atom 103", "is": "the most changed O within 4 Å", "neighbours_(and_how_many_O_each_metal_has)": "Ga at 1.85 Å (4 O), Ga at 1.89 Å (5 O), Ga at 1.94 Å (5 O)", "from_the_defect_Å": 2.37, "in_the_perfect_film": "Ga at 1.90 Å (4 O), Ga at 1.94 Å (4 O), Ga at 2.16 Å (5 O), Ga at 2.17 Å (5 O)", "moved_from_there_Å": 0.7, "initial-state_shift_in_r²SCAN_eV": -0.39, "of_which_the_change_from_the_perfect_film_eV": -1.14, "shift_with_the_hole_eV": {"r²SCAN": -0.16, "LAK": -0.18, "HSE06": -0.18}}, {"line": "Ga 2p of atom 40", "is": "the nearest metal to an H on metal", "neighbours": "O at 1.78, 1.90 and 1.97 Å; H at 1.54 Å; nearest metal Ga at 2.94 Å", "from_the_defect_Å": 1.54, "in_the_perfect_film": "O at 1.79, 1.83, 1.90 and 1.92 Å; nearest metal Ga at 2.88 Å", "moved_from_there_Å": 0.65, "initial-state_shift_in_r²SCAN_eV": 0.18, "of_which_the_change_from_the_perfect_film_eV": -0.02, "shift_with_the_hole_eV": {"r²SCAN": -0.02, "LAK": -0.02, "HSE06": -0.05}}], "other_atoms_within_4_Å": {"columns": "the atom (and its neighbours), its distance from the defect in Å, its initial-state shift in r²SCAN, and the change in that from the perfect film, in eV", "rows": ["O 177 (InGa2, was Ga3) 1.69 0.44 0.54", "Ga 48 (4 O, was 5 O) 1.86 0.83 1.21", "In 4 (6 O, was 5 O) 2.04 0.08 0.09", "Ga 29 (5 O and 1 H, was 5 O) 2.11 0.29 0.06", "O 96 (In2Ga) 2.13 0.42 0.19", "O 155 (In2Ga) 2.18 0.12 0.45", "Ga 66 (4 O, was 5 O) 2.30 0.51 0.84", "Ga 31 (5 O) 2.33 -0.01 -0.12", "O 102 (InGa2) 2.40 0.52 0.87", "O 129 (InGa2) 2.42 0.34 -0.01", "O 154 (Ga3) 2.44 -0.29 -0.13", "O 95 (In2Ga) 2.61 -0.12 0.03", "O 166 (InGa2) 2.63 0.68 0.88", "O 144 (Ga3) 2.82 0.58 0.58", "O 113 (Ga3) 2.88 0.34 0.09", "In 6 (5 O) 2.93 0.47 0.32", "O 123 (Ga3) 2.99 0.04 -0.01", "O 98 (In2Ga) 2.99 -0.42 0.12", "In 1 (5 O) 3.03 0.46 0.45", "O 99 (Ga3) 3.05 0.55 0.31", "O 116 (InGa3, was Ga3) 3.13 0.11 0.00", "Ga 38 (4 O) 3.14 -0.13 -0.38", "O 139 (InGa2, was In2Ga) 3.18 0.81 0.95", "O 146 (In3Ga) 3.18 0.29 0.07", "O 97 (In2Ga, was InGa2) 3.30 0.21 0.25", "Ga 50 (5 O) 3.37 -0.02 -0.38", "O 157 (In2Ga) 3.52 -0.01 -0.29", "Ga 69 (4 O) 3.54 0.78 0.52", "Ga 33 (4 O) 3.58 0.18 0.39", "In 2 (5 O) 3.62 0.10 -0.03", "Ga 55 (4 O) 3.70 0.50 0.32", "O 173 (InGa2) 3.77 -0.05 -0.10", "Ga 25 (5 O) 3.85 -0.30 -0.04", "O 74 (InGa2) 3.99 0.16 0.00"]}, "initial-state_shifts_in_r²SCAN_of_the_cell's_107_O": {"mean_change_from_the_perfect_film_of_the_21_within_4_Å_eV": 0.17, "greatest_eV": {"here": 1.34, "at_the_same_sites_in_the_perfect_film": 0.82}, "number_over_+0.8_eV": {"here": 3, "at_the_same_sites_in_the_perfect_film": 2}}, "rough_addition_to_the_shifts_beside_the_defect_if_it_were_alone,_with_no_background_or_free_carriers,_as_a_point_charge_in_the_film's_calculated_static_permittivity_eV": 0.21, "mean_seconds_for_one_hole_on_16_vCPUs,_with_the_last_two_starting_from_r²SCAN's_orbitals": {"the start in PBEsol": 265, "r²SCAN": 470, "LAK": 622, "HSE06": 2718}, "run_times": ["r²SCAN ground state, with core levels and field gradients, in VASP, 2 runs (180 atoms): 662 to 798 s each on 16 vCPUs (Intel Xeon).", "single points with a core hole in r²SCAN, then LAK, then HSE06, in VASP, 2 runs (180 atoms): 4,043 to 4,112 s each on 16 vCPUs (AMD EPYC, Intel Xeon).", "LAK ground state, with core levels and field gradients, in VASP (180 atoms): 918 s on 16 vCPUs (Intel Xeon).", "HSE06 ground state, with core levels and field gradients, in VASP (180 atoms): 4,604 s on 16 vCPUs (AMD EPYC)."]}